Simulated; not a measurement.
{"formula": "V2O2(OH)3", "space_group": "Cm", "property": "Bader charges", "method": {"name": "r²SCAN+U+rVV10 (U = 1 eV on V), with Bader's analysis of the density", "program": "our DFT code", "known_error": "In our tests on over 100 crystals, our DFT code's and VASP's mean charges of an element differed by 0.01 e in the median, and by about 0.3 e at most, in perchlorates, where our DFT code's match a calculation with all the electrons."}, "notes": ["Sites are numbered by element in the order of the structure's list, and are given only where an element's atoms differ by 0.05 e or more.", "A Bader charge is not an oxidation state: in a salt it's usually smaller, and in an alloy it also counts how the atoms share the space.", "Our own script averages the atoms' charges, and gives any maximum of the density on a bond between two like atoms of a non-metal or metalloid to those atoms.", "The remaining notes are on the crystal's structure and ground state.", "In our tests on oxides, the gap in r²SCAN with a U missed measured ones by 0.5 eV on average, and was about as often too wide as too narrow.", "r²SCAN+U+rVV10 can choose the wrong magnetic order, or give one to a crystal that really has none."], "values": {"mean_charges_e": {"V": 2.08, "O": -1.22, "H": 0.65}, "charges_of_unlike_sites_e": {"V1": 2.12, "V2": 2.04, "O1": -1.0, "O2": -1.3, "O3": -1.27, "O4": -1.28, "O5": -1.24}, "mean_basin_volumes_Å3": {"V": 7.5, "O": 13.2, "H": 1.4}}, "structure": {"cell": {"a": 12.123, "b": 2.996, "c": 4.757, "beta": 99.38}, "sites": [["V", "2a", 0, 0, 0], ["V", "2a", 0.2746, 0, 0.8092], ["O", "2a", 0.1286, 0, 0.9129], ["O", "2a", 0.437, 0, 0.7314], ["O", "2a", 0.5245, 0, 0.2831], ["O", "2a", 0.7321, 0, 0.5197], ["O", "2a", 0.8333, 0, 0.051], ["H", "2a", 0.4635, 0, 0.5402], ["H", "2a", 0.6049, 0, 0.3817], ["H", "2a", 0.7744, 0, 0.3575]], "relaxed_in": "r²SCAN+U+rVV10 (U = 1 eV on V)", "starting_structure": "a calculated one from the Materials Project"}, "ground_state": {"method": "r²SCAN+U+rVV10", "program": "our DFT code", "energy_above_hull_meV_per_atom": 6, "magnetic_order": "antiferromagnetic"}, "run_times": {"this_property": ["Our DFT code, r²SCAN+U+rVV10 single point with Bader charges (20 atoms, 245 k-points, spin-polarised): 50 s on 16 vCPUs (Intel Xeon)."]}}